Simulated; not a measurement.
{"formula": "MgTa2O6", "space_group": "P4_2/mnm", "property": "relaxed structure and ground state", "method": {"name": "PBE0", "program": "dft", "in_general": "The crystal is relaxed with density functional theory in a plane-wave PAW code, using PBE0, a hybrid functional with a quarter of exact exchange, with spin. DFT starts from a learned potential's guess (PET-MAD or PET-OMat) where that lies near the starting structure, and from the starting structure too where the guess goes far. A few collinear magnetic orders are tried wherever a moment survives, and the relaxation keeps the starting symmetry unless such an order lowers it. All this is at 0 K, for perfectly ordered crystals, without zero-point energy, spin–orbit coupling, a Hubbard U or long-range dispersion forces. Here r²SCAN relaxes each crystal first and searches its magnetic orders. PBE0 then relaxes it again on a coarser k-mesh, and its energy is corrected to the usual mesh by the change that r²SCAN shows between the two. In HSE06, where we tested it, that leaves an error of about 2 meV per atom in an insulator, and up to 20 in a metal. Where both functionals give a crystal no moments and a gap of over 0.15 eV, and r²SCAN shows that the coarser mesh displaces its structure, that is corrected in the same way."}, "values": {"volume_Å3_per_atom": 11.38, "density_g_per_cm3": 7.82, "formation_energy_eV_per_atom": -2.992, "band_gap_eV": 5.22, "least_direct_gap_eV": 5.26, "magnetic_order": "none"}, "structure": {"cell": {"a": 4.722, "c": 9.187}, "sites": [["Mg", "2a", 0, 0, 0], ["Ta", "4e", 0, 0, 0.3321], ["O", "4f", 0.3117, 0.3117, 0], ["O", "8j", 0.2975, 0.2975, 0.3238]], "relaxed_in": "PBE0", "starting_structure": "a measured one from the Crystallography Open Database", "before_relaxation": {"space_group": "P4_2/mnm", "cell": {"a": 4.719, "c": 9.2}, "sites": [["Mg", "2a", 0, 0, 0], ["Ta", "4e", 0, 0, 0.3319], ["O", "4f", 0.308, 0.308, 0], ["O", "8j", 0.297, 0.297, 0.323]]}}, "measured": ["Measured at an unlisted temperature: a = 4.719 Å and c = 9.200 Å (Journal of Solid State Chemistry 142, 263, 1999; COD 2002433). The relaxed volume is the same. In the measured cell, the relaxed fractional coordinates put every atom within 0.03 Å of its measured place."], "notes_on_the_results": {"notes": ["Relaxed MgTa₂O₆: space group P4_2/mnm, 18 atoms in the primitive cell, 11.38 Å³ per atom, 7.82 g/cm³", "Neighbours: Mg has 6 O (2 at 2.08 and 4 at 2.11 Å) [MgO₆ octahedron, angles 80 to 100°]. Ta has 6 O (2 at 1.97 and 4 at 1.99 Å) [TaO₆ octahedron, angles 78 to 97°]. O1 has 2 Ta at 1.99 Å and 1 Mg at 2.08 Å. O2 has 2 Ta at 1.97 and 1.99 Å and 1 Mg at 2.11 Å. The shortest Mg–Ta distance is 3.05 Å and Ta–Ta 3.09 Å.", "Formation energy: −2.992 eV per atom, from hcp Mg (space group P6_3/mmc), bcc Ta (space group Im-3m) and O₂ molecules.", "Magnetism: no moments.", "r²SCAN had relaxed the crystal to 11.40 Å³ per atom.", "Band gap (PBE0): 5.22 eV, indirect, from Γ to a point near k = (0.2, 0, 0). At their nearest, the two edges' k-points lie 0.27 Å⁻¹ apart. The least direct gap is 5.26 eV, at Γ. On this structure r²SCAN's gap is 3.41 eV, and its least direct gap is 3.45 eV. Here k is in the reciprocal axes of the conventional cell."]}, "run_times": {"this_calculation": ["r²SCAN single point, 4 runs (18 atoms): from 5 s (18 k-points) to 16 s (192 k-points) on 4 vCPUs, summing to 39 s.", "r²SCAN relaxation (18 atoms, 75 k-points, 6 steps): 8 s on 4 vCPUs (Intel Xeon 6975P-C).", "PBE0 relaxation (18 atoms, 18 k-points, 5 steps): 56 s on 16 vCPUs (Intel Xeon).", "r²SCAN single point with band energies (18 atoms, 75 k-points, bands at 59 k-points): 4 s on 16 vCPUs (AMD EPYC).", "r²SCAN single point with band energies, 2 runs (18 atoms, 75 k-points): 6 s (bands at 10 k-points) and 6 s (bands at 7 k-points) on 4 vCPUs (AMD EPYC).", "PBE0 single point with band energies (18 atoms, 32 k-points, bands at 1 k-point): 20 s on 16 vCPUs (AMD EPYC).", "Together these used 25 vCPU-minutes."]}}